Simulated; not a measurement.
{"formula": "MnFe", "space_group": "C2/m", "property": "relaxed structure and formation energy", "method": {"name": "r²SCAN", "program": "dft", "known_error": "On magnetic metals in our tests, it missed measured formation enthalpies by 0.08 eV per atom and volumes by 2% on average. Its competing phases and elements may have used any of our builds. Put on one zero, their energies agreed within 0.13 meV per atom in nine of ten, but about one magnetic run in fifty ended in another state."}, "notes": ["A learned potential took the relaxation's first steps, and DFT finished it. No distortion of lower symmetry was looked for, except any that an order of spins or orbitals brings, so the crystal may be unstable against one.", "The hull is built from a list of measured and predicted phases of these elements, in the same method. Most of those were relaxed by a learned potential and then loosely by DFT, which in a few left the potential's cell as it was.", "In our tests the cohesive energies of 22 transition metals missed by 0.4 eV per atom on average, and a compound carries its elements' errors in proportion.", "The states at the Fermi level are averaged over about 0.1 eV.", "A label such as Mn1 counts that element's sites, in the structure's order.", "The formation energy is relative to antiferromagnetic δ-Mn (lower in r²SCAN than its usual form) and ferromagnetic bcc Fe.", "r²SCAN puts the magnetic metals Cr, Fe and Co too low in energy beside many of their compounds, so one that has been made can seem unstable, most of all where that element is among its competing phases. In our tests, the formation energies of CoSb, Co₂P, Zr₂Co, HfCo₂, FeGe, FeSi and Cr₃Si lay about 0.1 to 0.2 eV per atom above measured ones, but those of Pt's alloys with Cr or Fe (CrPt₃, FePt, FePt₃ and Fe₃Pt) lay about as far below.", "r²SCAN can give a metal moments that are too large, or that the real one lacks, and can choose the wrong order.", "r²SCAN's large moments on Mn made several metals' volumes over 5% too large in our tests."], "structure": {"cell": {"a": 17.266, "b": 2.613, "c": 4.656, "beta": 98.34}, "sites": [["Mn", "4i", 0.0615, 0, 0.1767], ["Mn", "4i", 0.189, 0, 0.5643], ["Fe", "4i", 0.3136, 0, 0.9534], ["Fe", "4i", 0.4362, 0, 0.3317]], "relaxed_in": "r²SCAN", "before_relaxation": {"source": "a calculated one from the Alexandria database", "space_group": "C2/m", "cell": {"a": 16.286, "b": 2.47, "c": 4.347, "beta": 95.76}, "sites": [["Mn", "4i", 0.0626, 0, 0.1847], ["Mn", "4i", 0.1881, 0, 0.5743], ["Fe", "4i", 0.3136, 0, 0.9308], ["Fe", "4i", 0.4372, 0, 0.3171]]}}, "values": {"formation_energy_eV_per_atom": 0.106, "energy_above_hull_meV_per_atom": 106, "cohesive_energy_eV_per_atom": 3.84, "band_gap_eV": 0.0, "states_at_fermi_level_per_eV_per_atom": 0.65, "unenhanced_sommerfeld_coefficient_mJ_per_K2_per_mol_of_atoms": 1.53, "density_g_per_cm3": 7.08, "volume_Å3_per_atom": 12.99, "magnetic_order": "antiferromagnetic", "kind_of_order_is_decided_in_this_method": true, "net_moment_μB_per_formula_unit": 0.0, "dimensions_of_bonding": 3, "is_polar": false, "nearest_neighbours_Å": {"Mn–Mn": 2.49, "Fe–Fe": 2.51, "Mn–Fe": 2.6}, "neighbours": {"Mn1": "4 Mn (1 at 2.49, 2 at 2.61 and 1 at 2.64 Å) and 8 Fe (2 at 2.63, 2 at 2.67 and 4 at 2.71 Å) [cuboctahedron]", "Mn2": "7 Fe (3 at 2.60, 2 at 2.63 and 2 at 2.74 Å) and 5 Mn (2 at 2.61, 2 at 2.62 and 1 at 2.64 Å) [cuboctahedron]", "Fe1": "5 Fe (1 at 2.55, 2 at 2.61 and 2 at 2.65 Å) and 7 Mn (3 at 2.60, 2 at 2.67 and 2 at 2.74 Å) [cuboctahedron]", "Fe2": "4 Fe (1 at 2.51, 1 at 2.55 and 2 at 2.61 Å) and 8 Mn (4 at 2.63 and 4 at 2.71 Å) [cuboctahedron]"}, "lowest_mixture_of_other_formulas": [{"formula": "Fe", "share_of_atoms": 0.5}, {"formula": "Mn", "share_of_atoms": 0.5}], "energy_above_that_mixture_meV_per_atom": 106}, "notes_on_the_results": {"notes": ["Another structure of this formula, one from the Materials Project in space group P4/mmm, lies 9 meV per atom above the crystal."]}, "run_times": {"relaxation_and_ground_state": ["The learned potential PET-OMat, first guess at the structure, which DFT may not use (8 atoms): 7 s on 4 vCPUs (AMD EPYC).", "r²SCAN single point, 34 runs (8 atoms, spin-polarised): from 17 s (96 k-points) to 62 s (320 k-points, light settings) on 4 vCPUs (Intel Xeon), summing to 21 min.", "r²SCAN single point, 34 runs (spin-polarised): from 5 s (8 atoms, 400 k-points, light settings) to 34 s (16 atoms, 200 k-points, light settings) on 16 vCPUs, summing to 8.0 min.", "r²SCAN relaxation, 6 runs (spin-polarised): from 14 s (8 atoms, 450 k-points, 8 steps) to 1.7 min (16 atoms, 192 k-points, 13 steps) on 16 vCPUs, summing to 4.1 min.", "r²SCAN single point with band energies (16 atoms, 480 k-points, bands at 315 k-points, spin-polarised): 39 s on 16 vCPUs (AMD EPYC).", "Together these used 4.9 vCPU-hours."]}}